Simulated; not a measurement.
{"formula": "C2H8N4O3", "space_group": "P2_1/c", "property": "Bader charges", "method": {"name": "r²SCAN+rVV10, with Bader's analysis of the density", "program": "our DFT code", "known_error": "In our tests on over 100 crystals, our DFT code's and VASP's mean charges of an element differed by 0.01 e in the median, and by about 0.3 e at most, in perchlorates, where our DFT code's match a calculation with all the electrons."}, "notes": ["Sites are numbered by element in the order of the structure's list, and are given only where an element's atoms differ by 0.05 e or more.", "A Bader charge is not an oxidation state: in a salt it's usually smaller, and in an alloy it also counts how the atoms share the space.", "Our own script averages the atoms' charges, and gives any maximum of the density on a bond between two like atoms of a non-metal or metalloid to those atoms.", "The remaining notes are on the crystal's structure and ground state.", "In a crystal of molecules, the gap in r²SCAN+rVV10 was typically 35 to 45% narrower than by G₀W₀ in our tests."], "values": {"mean_charges_e": {"C": 2.01, "H": 0.54, "O": -1.29, "N": -1.12}, "charges_of_unlike_sites_e": {"C1": 2.19, "C2": 1.84, "H1": 0.51, "H2": 0.5, "H3": 0.52, "H4": 0.51, "H5": 0.53, "H6": 0.51, "H7": 0.63, "H8": 0.62, "O1": -1.3, "O2": -1.31, "O3": -1.26, "N1": -1.35, "N2": -0.86, "N3": -0.91, "N4": -1.35}, "mean_basin_volumes_Å3": {"C": 4.0, "H": 2.3, "O": 17.6, "N": 14.9}}, "structure": {"cell": {"a": 8.885, "b": 4.858, "c": 12.971, "beta": 91.72}, "sites": [["C", "4e", 0.1833, -0.0185, 0.2313], ["C", "4e", 0.2406, 0.0238, 0.4825], ["H", "4e", 0.0633, 0.2351, 0.4183], ["H", "4e", 0.0643, 0.7887, 0.8224], ["H", "4e", 0.1265, 0.1532, 0.0417], ["H", "4e", 0.3244, 0.1314, 0.6233], ["H", "4e", 0.3336, 0.6943, 0.4034], ["H", "4e", 0.4124, 0.6557, 0.0679], ["H", "4e", 0.3958, 0.1968, 0.8237], ["H", "4e", 0.4617, 0.508, 0.6687], ["O", "4e", 0.0882, 0.5451, 0.6579], ["O", "4e", 0.3036, 0.1223, 0.2283], ["O", "4e", 0.4553, 0.0793, 0.8716], ["N", "4e", 0.1377, 0.2208, 0.479], ["N", "4e", 0.1494, 0.647, 0.8224], ["N", "4e", 0.2511, 0.6561, 0.9042], ["N", "4e", 0.3371, 0.4976, 0.062]], "relaxed_in": "r²SCAN+rVV10", "starting_structure": "a measured one from the Crystallography Open Database"}, "ground_state": {"method": "r²SCAN+rVV10", "program": "our DFT code", "energy_above_hull_meV_per_atom": 78, "magnetic_order": "none"}, "run_times": {"this_property": ["Our DFT code, r²SCAN+rVV10 single point with Bader charges (68 atoms, 72 k-points): 34 s on 16 vCPUs (Intel Xeon)."]}}